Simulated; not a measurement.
{"material": "VIr on ZnO(0001)", "family": "contacts to zinc oxide and gallium oxide", "design": {"semiconductor": "ZnO", "face": "(0001)", "contact": "VIr"}, "name": "VIr on ZnO(0001)", "semiconductor": "ZnO", "semiconductor_face": "(0001)", "contact": "VIr", "contact_structure": "relaxed from COD 2310206", "contact_space_group": "Cmmm", "spin": "none, so any magnetic order is left out", "terminating_element": null, "segregated_element": null, "method": "Periodic cells of alternating semiconductor and contact, each with two interfaces and its own orientation of the contact, which takes the strain. The learned potential PET-MAD chose each cell's endings and arrangement. Our DFT code then relaxed all but the semiconductor's middle in r²SCAN (PAW, 480 eV). A barrier joins r²SCAN's Fermi level to the bulk's HSE06 band edges through the electrostatic potential in that middle, with spin–orbit coupling in the valence edge. It is the named face's, and the interface energy is the mean of that face's and the opposite one's. The interface energy is against the bulk semiconductor and the strained contact, whose strain energy is the learned potential's, at the chemical potentials given, which are in the middle of any range that is left free, and against the pure element for any added atoms. That with no reservoir has each cell at the potentials that favour it least, of those that the two crystals allow. A relaxation has settled once its forces are under 0.12 eV/Å and the next step promises under 0.03 eV, or once they are under 0.35 eV/Å and two steps have gained under 0.03 eV.", "check_against_measurements": {"summary": "This method failed its comparison with measurements on such contacts. Against published electron barriers of 28 contacts on ZnO and β-Ga₂O₃, it was 0.57 eV off (root mean square), and 0.28 eV too low on average. The difference between two contacts was 0.75 eV off, which is worse than the 0.25 eV of predicting none, as it makes barriers vary with the metal far more than measured ones do. Compounds and interface energies are unchecked. That comparison came before the search was made to favour stoichiometric faces, and a rerun of most of its cases was still worse than predicting none. The calculated gaps of ZnO and β-Ga₂O₃ are only 2.50 and 4.19 eV, against a measured 3.35 (as quoted in Allen's thesis, University of Canterbury, 2008) and 4.88 (as quoted by Mock et al., Physical Review B 96, 245205, 2017), so hole barriers are probably too low. So these values are this method's, and aren't known to be a real contact's.", "properties": {}}, "notes": ["on this polar face the barrier is rough, as the potential's slope in the semiconductor's middle is followed in a straight line to the face", "every interface is clean and at 0 K; the search lets the outer 3 to 4 Å of each crystal mix, which for a reactive metal can take up most or all of the contact, as that may be only 11 Å thick", "the search is short and can miss the lowest arrangement, and the barriers have no image lowering or band bending", "the k-mesh is shifted to leave out the zone's centre, so states at a band's very edge aren't sampled; a negative barrier means that the Fermi level lies in the band, and its size is rough", "VASP supplied the band edges' small steps from the k-mesh to the true extrema, and the spin–orbit shift", "in choosing the cells, any more or less O than a stoichiometric face has was priced at whichever end of the semiconductor's range of chemical potentials favours it least", "the search could add or remove outer atoms, so the element that meets the contact needn't be the one that usually ends this face"], "caution": "Some of these results are doubtful; see the notes after them.", "electron_barrier_eV": 0.23, "hole_barrier_eV": 2.27, "hse06_band_gap_eV": 2.5, "interface_energy_J_per_m2": -0.73, "interface_energy_with_no_reservoir_J_per_m2": 1.38, "values_are": "means over the cells", "cells_without_a_result": 0, "barrier_standard_error_eV": 0.27, "barrier_standard_error_is": "from the 0.27 eV by which such a contact's cells usually scatter", "chemical_potentials_against_the_elements_eV": {"Zn": -1.64, "O": -1.64, "V": -0.61, "Ir": -0.61}, "cells": [{"contact_face": "(010)", "contact_strains_percent": [-0.2, -1.3], "area_angstrom2": 63.6, "formula": "Ir32O64V38Zn56", "electron_barrier_eV": 0.23, "hole_barrier_eV": 2.27, "interface_energy_J_per_m2": -0.73, "rough_electron_barrier_at_the_opposite_face_eV": -0.24, "k_mesh": [6, 2, 1], "largest_force_eV_per_angstrom": 0.048, "relaxation_settled": true, "thickest_mixed_layer_angstrom": 0.3, "contact_atoms": 70, "contact_atoms_over_3.6_angstrom_from_the_semiconductors": 41, "structure_from_the_learned_potential": {"lattice_angstrom": [[0.0, 5.61, 0.0], [-11.336, -2.805, 0.0], [-2.442, 1.473, 37.35]], "species": ["Ir", "Ir", "Ir", "Ir", "Ir", "Ir", "Ir", "Ir", "V", "V", "V", "Zn", "V", "V", "V", "O", "O", "O", "O", "O", "O", "O", "Zn", "Zn", "Zn", "Zn", "Zn", "Zn", "O", "O", "O", "O", "O", "O", "O", "Zn", "Zn", "Zn", "Zn", "Zn", "Zn", "Zn", "O", "O", "O", "O", "O", "O", "O", "Zn", "Zn", "Zn", "Zn", "Zn", "Zn", "Zn", "O", "O", "O", "O", "O", "O", "O", "Zn", "Zn", "Zn", "Zn", "Zn", "Zn", "Zn", "O", "O", "O", "O", "O", "O", "O", "Zn", "Zn", "Zn", "Zn", "Zn", "Zn", "Zn", "O", "O", "O", "O", "O", "O", "O", "Zn", "Zn", "Zn", "Zn", "Zn", "Zn", "Zn", "O", "O", "O", "O", "O", "O", "O", "Zn", "Zn", "Zn", "Zn", "Zn", "Zn", "Zn", "O", "O", "O", "O", "O", "O", "O", "Zn", "Zn", "Zn", "Zn", "Zn", "Zn", "Zn", "O", "O", "O", "O", "O", "O", "O", "O", "V", "V", "V", "V", "V", "V", "V", "V", "Ir", "Ir", "Ir", "Ir", "Ir", "Ir", "Ir", "Ir", "V", "V", "V", "V", "V", "V", "V", "V", "Ir", "Ir", "Ir", "Ir", "Ir", "Ir", "Ir", "Ir", "V", "V", "V", "V", "V", "V", "V", "V", "Ir", "Ir", "Ir", "Ir", "Ir", "Ir", "Ir", "Ir", "V", "V", "V", "V", "V", "V", "V", "V"], "cartesian_positions_angstrom": [[-0.252, 1.525, -14.335], [-0.262, 4.365, -14.31], [-5.861, -1.239, -14.261], [-5.868, 1.55, -14.222], [-8.772, -1.264, -14.004], [-8.775, 1.576, -13.984], [-3.074, 1.545, -13.948], [-3.059, 4.373, -13.938], [-10.276, 0.131, -12.624], [-1.476, 2.896, -12.534], [-7.387, 2.979, -12.515], [-7.222, 0.164, -12.423], [-1.334, 0.207, -12.37], [-4.746, 3.005, -12.37], [-4.44, 0.116, -12.254], [-4.794, 4.291, -11.152], [-2.697, 0.224, -11.055], [-4.849, 1.648, -11.033], [-0.098, 0.053, -10.859], [-9.936, 0.111, -10.835], [-7.965, 2.913, -10.759], [-1.691, 2.888, -10.689], [-9.704, 2.018, -10.275], [-7.849, -0.769, -10.171], [-6.613, 1.366, -10.126], [-0.046, 1.846, -10.047], [-3.236, 1.803, -9.955], [-1.673, 4.67, -9.883], [-9.718, 1.909, -8.31], [-6.483, 1.822, -8.247], [-8.114, -0.93, -8.252], [-11.34, -0.92, -8.14], [-3.221, 1.861, -8.08], [-4.856, -0.943, -8.076], [-1.601, 4.683, -8.015], [-8.074, 2.806, -7.589], [-4.91, 2.837, -7.547], [-9.684, 0.051, -7.564], [-6.442, -0.048, -7.515], [-3.322, -0.037, -7.434], [-11.27, 2.814, -7.467], [-1.619, 2.789, -7.408], [-9.71, 0.014, -5.601], [-6.504, 0.0, -5.544], [-8.1, 2.808, -5.618], [-3.233, 0.004, -5.483], [-4.876, 2.79, -5.558], [0.03, 0.007, -5.53], [-1.61, 2.806, -5.482], [0.028, 1.88, -4.888], [-8.106, -0.946, -4.908], [-9.686, 1.865, -4.894], [-4.877, -0.948, -4.907], [-6.49, 1.866, -4.906], [-1.607, 4.694, -4.885], [-3.265, 1.879, -4.887], [0.0, 1.87, -2.929], [-8.097, -0.935, -2.929], [-9.716, 1.87, -2.929], [-4.858, -0.935, -2.929], [-6.478, 1.87, -2.929], [-1.619, 4.675, -2.929], [-3.239, 1.87, -2.929], [-9.716, 0.0, -2.296], [-6.478, 0.0, -2.296], [-8.097, 2.805, -2.296], [-3.239, 0.0, -2.296], [-4.858, 2.805, -2.296], [0.0, 0.0, -2.296], [-1.619, 2.805, -2.296], [-9.716, 0.0, -0.316], [-6.478, 0.0, -0.316], [-8.097, 2.805, -0.316], [-3.239, 0.0, -0.316], [-4.858, 2.805, -0.316], [0.0, 0.0, -0.316], [-1.619, 2.805, -0.316], [0.0, 1.87, 0.316], [-8.097, -0.935, 0.316], [-9.716, 1.87, 0.316], [-4.858, -0.935, 0.316], [-6.478, 1.87, 0.316], [-1.619, 4.675, 0.316], [-3.239, 1.87, 0.316], [0.0, 1.87, 2.296], [-8.097, -0.935, 2.296], [-9.716, 1.87, 2.296], [-4.858, -0.935, 2.296], [-6.478, 1.87, 2.296], [-1.619, 4.675, 2.296], [-3.239, 1.87, 2.296], [-9.716, 0.0, 2.929], [-6.478, 0.0, 2.929], [-8.097, 2.805, 2.929], [-3.239, 0.0, 2.929], [-4.858, 2.805, 2.929], [0.0, 0.0, 2.929], [-1.619, 2.805, 2.929], [-9.721, 0.006, 4.925], [-6.485, 0.004, 4.921], [-8.1, 2.801, 4.913], [-3.245, -0.004, 4.915], [-4.859, 2.805, 4.916], [-0.001, -0.0, 4.911], [-1.615, 2.805, 4.922], [0.001, 1.858, 5.524], [-8.103, -0.945, 5.514], [-9.721, 1.881, 5.53], [-4.866, -0.937, 5.517], [-6.481, 1.876, 5.524], [-1.619, 4.68, 5.515], [-3.24, 1.866, 5.507], [-1.627, 4.69, 7.503], [-9.728, 1.9, 7.521], [-3.228, 1.862, 7.5], [-6.468, 1.888, 7.517], [-8.112, -0.95, 7.512], [-4.883, -0.936, 7.515], [-11.331, -0.952, 7.53], [-9.719, 0.016, 8.038], [-1.624, 2.814, 8.043], [-6.494, 0.01, 8.062], [-0.009, 0.014, 8.227], [-4.854, 2.809, 8.118], [-3.239, 0.001, 8.115], [-8.11, 2.818, 8.204], [-3.969, 0.221, 10.006], [-7.033, 3.034, 10.003], [-1.329, 3.026, 10.017], [-4.1, 3.026, 10.005], [-6.936, 0.222, 10.017], [-9.704, 0.228, 10.028], [-1.226, 0.23, 9.994], [-9.718, 3.045, 10.006], [-1.364, 4.437, 11.192], [-7.042, 1.628, 11.197], [-3.972, 4.425, 11.198], [-3.968, 1.622, 11.2], [-7.044, -1.182, 11.202], [-1.36, 1.618, 11.196], [-9.647, 1.64, 11.2], [-9.648, -1.181, 11.205], [-5.496, 0.224, 12.865], [-11.179, 0.228, 12.869], [-5.515, 3.027, 12.868], [-11.172, -2.581, 12.883], [-2.677, 3.028, 13.087], [-2.664, 0.223, 13.091], [-8.337, 0.226, 13.091], [-8.343, 3.029, 13.097], [-9.968, 1.624, 14.706], [-4.298, 4.431, 14.699], [-9.967, -1.174, 14.705], [-4.299, 1.627, 14.699], [-6.709, 1.625, 14.702], [-1.042, 4.429, 14.706], [-6.709, -1.176, 14.702], [-1.042, 1.629, 14.706], [-8.338, 0.225, 16.188], [-2.671, 3.029, 16.185], [-8.338, 3.03, 16.186], [-2.671, 0.224, 16.185], [-11.17, 0.225, 16.622], [-5.505, 3.03, 16.616], [-11.17, -2.58, 16.621], [-5.504, 0.224, 16.616], [-1.496, 4.43, 18.104], [-7.165, -1.178, 18.107], [-1.494, 1.627, 18.106], [-7.161, 1.626, 18.105], [-9.511, 1.627, 18.106], [-3.848, 4.43, 18.103], [-9.513, -1.177, 18.107], [-3.85, 1.626, 18.103], [-11.166, 0.226, 19.595], [-5.51, 3.033, 19.59], [-11.167, -2.583, 19.59], [-5.51, 0.22, 19.591], [-2.675, 3.025, 20.014], [-8.341, 3.026, 20.025], [-2.677, 0.227, 20.012], [-8.343, 0.232, 20.029], [-4.294, 4.431, 21.52], [-9.944, -1.184, 21.508], [-4.345, 1.62, 21.484], [-9.99, 1.636, 21.563], [-1.05, 4.437, 21.474], [-6.729, -1.181, 21.541], [-1.022, 1.62, 21.5], [-6.704, 1.633, 21.5]]}, "structure_relaxed_in_r2scan": {"lattice_angstrom": [[0.0, 5.61, 0.0], [-11.336, -2.805, 0.0], [-2.441, 1.484, 37.298]], "species": ["Ir", "Ir", "Ir", "Ir", "Ir", "Ir", "Ir", "Ir", "V", "V", "V", "Zn", "V", "V", "V", "O", "O", "O", "O", "O", "O", "O", "Zn", "Zn", "Zn", "Zn", "Zn", "Zn", "O", "O", "O", "O", "O", "O", "O", "Zn", "Zn", "Zn", "Zn", "Zn", "Zn", "Zn", "O", "O", "O", "O", "O", "O", "O", "Zn", "Zn", "Zn", "Zn", "Zn", "Zn", "Zn", "O", "O", "O", "O", "O", "O", "O", "Zn", "Zn", "Zn", "Zn", "Zn", "Zn", "Zn", "O", "O", "O", "O", "O", "O", "O", "Zn", "Zn", "Zn", "Zn", "Zn", "Zn", "Zn", "O", "O", "O", "O", "O", "O", "O", "Zn", "Zn", "Zn", "Zn", "Zn", "Zn", "Zn", "O", "O", "O", "O", "O", "O", "O", "Zn", "Zn", "Zn", "Zn", "Zn", "Zn", "Zn", "O", "O", "O", "O", "O", "O", "O", "Zn", "Zn", "Zn", "Zn", "Zn", "Zn", "Zn", "O", "O", "O", "O", "O", "O", "O", "O", "V", "V", "V", "V", "V", "V", "V", "V", "Ir", "Ir", "Ir", "Ir", "Ir", "Ir", "Ir", "Ir", "V", "V", "V", "V", "V", "V", "V", "V", "Ir", "Ir", "Ir", "Ir", "Ir", "Ir", "Ir", "Ir", "V", "V", "V", "V", "V", "V", "V", "V", "Ir", "Ir", "Ir", "Ir", "Ir", "Ir", "Ir", "Ir", "V", "V", "V", "V", "V", "V", "V", "V"], "cartesian_positions_angstrom": [[-0.239, 1.501, -14.32], [-0.252, 4.338, -14.259], [-5.865, -1.272, -14.221], [-5.879, 1.534, -14.229], [-8.777, -1.283, -13.959], [-8.78, 1.553, -13.946], [-3.085, 1.546, -13.91], [-3.062, 4.352, -13.882], [-10.264, 0.107, -12.588], [-1.47, 2.827, -12.507], [-7.402, 2.969, -12.464], [-7.211, 0.158, -12.426], [-1.342, 0.23, -12.401], [-4.802, 2.93, -12.384], [-4.391, 0.037, -12.167], [-4.733, 4.231, -11.134], [-2.677, 0.227, -11.024], [-4.837, 1.608, -11.005], [-0.097, 0.051, -10.838], [-9.912, 0.096, -10.786], [-7.976, 2.924, -10.709], [-1.653, 2.889, -10.642], [-9.712, 2.022, -10.285], [-7.889, -0.744, -10.187], [-6.616, 1.358, -10.134], [-0.041, 1.839, -10.034], [-3.217, 1.842, -9.969], [-1.638, 4.68, -9.88], [-9.725, 1.91, -8.292], [-6.484, 1.824, -8.238], [-8.122, -0.923, -8.241], [-11.342, -0.921, -8.114], [-3.224, 1.867, -8.081], [-4.86, -0.941, -8.03], [-1.604, 4.689, -8.003], [-8.076, 2.812, -7.606], [-4.912, 2.831, -7.555], [-9.688, 0.057, -7.564], [-6.458, -0.042, -7.518], [-3.316, -0.025, -7.441], [-11.272, 2.817, -7.461], [-1.622, 2.794, -7.412], [-9.711, 0.014, -5.588], [-6.507, 0.002, -5.533], [-8.099, 2.809, -5.615], [-3.234, 0.006, -5.475], [-4.878, 2.788, -5.549], [0.029, 0.006, -5.515], [-1.614, 2.806, -5.476], [0.025, 1.882, -4.893], [-8.107, -0.947, -4.913], [-9.683, 1.868, -4.899], [-4.878, -0.947, -4.919], [-6.492, 1.868, -4.911], [-1.61, 4.694, -4.889], [-3.266, 1.881, -4.89], [0.0, 1.87, -2.929], [-8.097, -0.935, -2.929], [-9.716, 1.87, -2.929], [-4.858, -0.935, -2.929], [-6.478, 1.87, -2.929], [-1.619, 4.675, -2.929], [-3.239, 1.87, -2.929], [-9.716, 0.0, -2.296], [-6.478, 0.0, -2.296], [-8.097, 2.805, -2.296], [-3.239, 0.0, -2.296], [-4.858, 2.805, -2.296], [0.0, 0.0, -2.296], [-1.619, 2.805, -2.296], [-9.716, 0.0, -0.316], [-6.478, 0.0, -0.316], [-8.097, 2.805, -0.316], [-3.239, 0.0, -0.316], [-4.858, 2.805, -0.316], [0.0, 0.0, -0.316], [-1.619, 2.805, -0.316], [0.0, 1.87, 0.316], [-8.097, -0.935, 0.316], [-9.716, 1.87, 0.316], [-4.858, -0.935, 0.316], [-6.478, 1.87, 0.316], [-1.619, 4.675, 0.316], [-3.239, 1.87, 0.316], [0.0, 1.87, 2.296], [-8.097, -0.935, 2.296], [-9.716, 1.87, 2.296], [-4.858, -0.935, 2.296], [-6.478, 1.87, 2.296], [-1.619, 4.675, 2.296], [-3.239, 1.87, 2.296], [-9.716, 0.0, 2.929], [-6.478, 0.0, 2.929], [-8.097, 2.805, 2.929], [-3.239, 0.0, 2.929], [-4.858, 2.805, 2.929], [0.0, 0.0, 2.929], [-1.619, 2.805, 2.929], [-9.722, 0.01, 4.915], [-6.484, 0.009, 4.909], [-8.101, 2.806, 4.9], [-3.244, -0.0, 4.903], [-4.862, 2.81, 4.903], [-0.0, 0.006, 4.897], [-1.614, 2.81, 4.91], [0.001, 1.862, 5.543], [-8.101, -0.94, 5.528], [-9.722, 1.888, 5.546], [-4.865, -0.931, 5.531], [-6.483, 1.882, 5.542], [-1.614, 4.688, 5.531], [-3.242, 1.873, 5.515], [-1.619, 4.708, 7.503], [-9.731, 1.914, 7.52], [-3.234, 1.88, 7.49], [-6.472, 1.902, 7.518], [-8.109, -0.938, 7.506], [-4.879, -0.922, 7.512], [-11.332, -0.942, 7.53], [-9.716, 0.032, 8.055], [-1.628, 2.83, 8.062], [-6.489, 0.026, 8.089], [-0.001, 0.032, 8.281], [-4.858, 2.825, 8.146], [-3.231, 0.019, 8.132], [-8.119, 2.835, 8.241], [-3.945, 0.203, 10.001], [-7.049, 3.02, 10.002], [-1.338, 3.012, 10.018], [-4.109, 3.006, 10.014], [-6.927, 0.208, 10.028], [-9.701, 0.211, 10.03], [-1.209, 0.212, 10.007], [-9.718, 3.026, 10.004], [-1.395, 4.419, 11.216], [-7.078, 1.618, 11.219], [-3.927, 4.41, 11.215], [-3.922, 1.602, 11.218], [-7.08, -1.197, 11.226], [-1.391, 1.606, 11.219], [-9.604, 1.625, 11.216], [-9.605, -1.197, 11.224], [-5.483, 0.209, 12.814], [-11.175, 0.212, 12.818], [-5.516, 3.014, 12.818], [-11.162, -2.594, 12.835], [-2.681, 3.014, 13.122], [-2.652, 0.209, 13.127], [-8.328, 0.212, 13.123], [-8.342, 3.016, 13.137], [-9.99, 1.611, 14.71], [-4.322, 4.417, 14.702], [-9.99, -1.189, 14.71], [-4.322, 1.611, 14.702], [-6.679, 1.613, 14.704], [-1.012, 4.416, 14.708], [-6.68, -1.191, 14.703], [-1.013, 1.616, 14.708], [-8.333, 0.211, 16.163], [-2.67, 3.015, 16.157], [-8.334, 3.017, 16.167], [-2.668, 0.21, 16.159], [-11.167, 0.212, 16.619], [-5.501, 3.014, 16.613], [-11.167, -2.593, 16.615], [-5.502, 0.21, 16.614], [-1.516, 4.419, 18.085], [-7.172, -1.192, 18.099], [-1.504, 1.615, 18.087], [-7.176, 1.612, 18.089], [-9.492, 1.616, 18.096], [-3.833, 4.416, 18.095], [-9.486, -1.188, 18.09], [-3.826, 1.612, 18.088], [-11.167, 0.215, 19.554], [-5.505, 3.015, 19.57], [-11.166, -2.595, 19.552], [-5.506, 0.21, 19.569], [-2.671, 3.011, 19.998], [-8.331, 3.017, 20.018], [-2.669, 0.213, 20.004], [-8.333, 0.219, 20.018], [-4.302, 4.423, 21.491], [-9.961, -1.192, 21.447], [-4.356, 1.602, 21.458], [-10.002, 1.618, 21.536], [-1.004, 4.421, 21.426], [-6.672, -1.184, 21.504], [-0.994, 1.604, 21.471], [-6.694, 1.623, 21.486]]}}], "notes_on_the_results": {"notes": ["in cell 1 the two interfaces together hold much more O than the semiconductor's formula gives, as the search could add and remove atoms; a real contact with less O to draw on could have another barrier", "at electron barriers under 0.37 eV the Fermi level is inside r²SCAN's own conduction band, whose electrons may hold the barrier up", "a negative interface energy may mean that the two crystals gain by reacting, or may come from where a free chemical potential was put in its range. The barrier is that of the arrangements found, and another search could give a different one", "the search could add or remove atoms at the chemical potentials given, as if from a reservoir, and the interface energy includes what that gained; had the two crystals been their only source, with pure elements left over, the same cells would give 1.38 J/m², or less if those elements reacted in turn"]}, "run_times": ["structure search with the learned potential PET-MAD, 5 runs (104 to 216 atoms): 428 to 1,044 s each on 16 vCPUs (AMD EPYC, Intel Xeon).", "r²SCAN relaxation in our DFT code (190 atoms): 862 s on 16 vCPUs (AMD EPYC).", "r²SCAN single point in our DFT code (190 atoms): 1,394 s on 16 vCPUs (Intel Xeon)."]}